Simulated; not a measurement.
{"formula": "Ag3SiF7", "space_group": "Cm", "property": "Seebeck coefficient against doping and temperature", "of": {"carriers": "electrons"}, "method": {"name": "Boltzmann equation at a constant relaxation time, on r²SCAN's bands with spin–orbit coupling", "program": "The DFT code and BoltzTraP2 26.3.1", "known_error": "In our only tests with gaps over 1 eV in r²SCAN, on three oxides and TiCoSb, whose gaps reach 2.2 eV, it fell short of all 14 measured coefficients, typically by a third."}, "notes": ["BoltzTraP2 interpolated the bands from 175 k-points that symmetry leaves distinct, and misses further points near the edges by about 1 meV.", "Each mass is that of one parabolic band with as many electrons and the same conductivity or Seebeck coefficient.", "The values without an axis are for grains of all orientations side by side. In so low a symmetry the axes are the conductivity's principal ones, which are found anew at each doping and temperature.", "While one sign of carrier conducts, the coefficient depends on how the relaxation time changes with energy, and not on its length. The second set of values has scattering in proportion to the density of states, which in doped crystals missed measurements by more, nearly always falling short, and sometimes had the wrong sign.", "The highest power factor is sought among the dopings of 10¹⁷ to 10²¹ per cm³ that give the coefficient the carriers' own sign, and leave the Fermi level within 0.5 eV of the gap.", "Doping only moves the Fermi level in the static crystal's bands, which is crude at 10²¹ per cm³. Phonon drag and polarons are left out, and whether the crystal can be so doped or so heated isn't calculated.", "The remaining notes are on the crystal's structure and ground state.", "r²SCAN puts Cu's and Ag's filled d levels too high, so such a compound's gap is typically 1 to 2 eV too narrow, and can close."], "caution": "Some of these results are doubtful; see the notes after them.", "values": {"net_doping_per_cm3": [1e+18, 1e+19, 1e+20, 1e+21], "seebeck_coefficient_microvolt_per_K": {"300 K": [-430, -238, -82, null], "600 K": [-521, -324, -145, null], "900 K": [-574, -377, -189, null]}, "seebeck_coefficient_with_scattering_by_density_of_states_microvolt_per_K": {"300 K": [-381, -193, -55, null], "600 K": [-472, -277, -106, null], "900 K": [-524, -327, -144, null]}, "seebeck_coefficient_by_axis_microvolt_per_K": {"best conducting": {"300 K": [-430, -238, -83, null], "600 K": [-521, -325, -145, null], "900 K": [-574, -377, -190, null]}, "second": {"300 K": [-430, -238, -82, null], "600 K": [-521, -324, -144, null], "900 K": [-574, -377, -189, null]}, "third": {"300 K": [-431, -238, -83, null], "600 K": [-521, -324, -144, null], "900 K": [-574, -377, -189, null]}}, "conductivity_over_relaxation_time_1e18_per_ohm_m_s": {"300 K": [0.045, 0.45, 4.4, null], "600 K": [0.044, 0.44, 4.3, null], "900 K": [0.043, 0.43, 4.2, null]}, "conductivity_over_relaxation_time_by_axis_1e18_per_ohm_m_s": {"best conducting": {"300 K": [0.047, 0.47, 4.6, null], "600 K": [0.046, 0.46, 4.5, null], "900 K": [0.045, 0.45, 4.4, null]}, "second": {"300 K": [0.047, 0.47, 4.5, null], "600 K": [0.046, 0.46, 4.5, null], "900 K": [0.044, 0.44, 4.3, null]}, "third": {"300 K": [0.041, 0.41, 4.0, null], "600 K": [0.04, 0.4, 3.9, null], "900 K": [0.039, 0.39, 3.8, null]}}, "undoped_seebeck_coefficient_microvolt_per_K": {"900 K": -841}, "undoped_seebeck_coefficient_with_scattering_by_density_of_states_microvolt_per_K": {"900 K": -882}, "undoped_seebeck_coefficient_by_axis_microvolt_per_K": {"best conducting": {"900 K": -796}, "second": {"900 K": -896}, "third": {"900 K": -833}}, "undoped_conductivity_over_relaxation_time_1e18_per_ohm_m_s": {"900 K": 0.00068}, "undoped_conductivity_over_relaxation_time_by_axis_1e18_per_ohm_m_s": {"best conducting": {"900 K": 0.00071}, "second": {"900 K": 0.0007}, "third": {"900 K": 0.00064}}, "undoped_carriers_of_each_sign_per_cm3": {"900 K": 1.5e+16}, "fermi_level_above_the_conduction_band_bottom_eV": {"300 K": [-0.06, 0.0, 0.12, null], "600 K": [-0.18, -0.06, 0.1, null], "900 K": [-0.32, -0.14, 0.07, null]}, "conductivity_mass_in_electron_masses": {"300 K": [0.62, 0.62, 0.64, null], "600 K": [0.64, 0.64, 0.66, null], "900 K": [0.66, 0.66, 0.67, null]}, "seebeck_mass_in_electron_masses": {"300 K": [0.61, 0.61, 0.62, null], "600 K": [0.62, 0.62, 0.62, null], "900 K": [0.62, 0.62, 0.63, null]}, "highest_power_factor_over_relaxation_time_1e10_W_per_m_K2_s": {"300 K": 3.3, "600 K": 9.0, "900 K": 16}, "doping_at_that_power_factor_per_cm3": {"300 K": 4e+19, "600 K": 1e+20, "900 K": 2e+20}, "seebeck_coefficient_at_that_power_factor_microvolt_per_K": {"300 K": -130, "600 K": -132, "900 K": -138}, "gap_of_these_bands_eV": 1.6}, "structure": {"cell": {"a": 7.152, "b": 7.198, "c": 5.945, "beta": 111.52}, "sites": [["Ag", "2a", 0, 0, 0], ["Ag", "4b", 0.0599, 0.2254, 0.4437], ["Si", "2a", 0.5027, 0, 0.9668], ["F", "2a", -0.0767, 0, 0.5881], ["F", "2a", 0.3993, 0, 0.1877], ["F", "2a", 0.6093, 0, 0.7573], ["F", "4b", 0.168, 0.3337, 0.1284], ["F", "4b", 0.3427, 0.1677, 0.8193]], "relaxed_in": "r²SCAN", "starting_structure": "a calculated one from the Alexandria database"}, "ground_state": {"method": "r²SCAN", "program": "dft", "energy_above_hull_meV_per_atom": 26, "magnetic_order": "none"}, "notes_on_the_results": {"notes": ["The bands have a gap of 1.60 eV, against a gap of 1.68 eV without spin–orbit coupling.", "Within 0.3 eV of their bottom, the conduction bands have minima at Γ (one valley).", "The undoped values hang on the gap, and the coefficient above all on the assumption that electrons and holes have the same relaxation time. At 900 K they hold only for a perfect crystal, since a real one's defects can outnumber so few carriers. At 900 K the coefficient can be tens of μV/K off, since the sums count no state over 18 kT from the Fermi level. At 300 and 600 K the gap is too wide for the sums to give them.", "A null Seebeck coefficient at one doping is where the Fermi level would lie over 0.5 eV beyond the gap, which wasn't calculated.", "The remaining notes are on the crystal's structure and ground state.", "The crystal's relaxation moved far from the starting structure."]}, "run_times": {"this_property": ["r²SCAN+SOC single point with band energies, 3 runs (11 atoms, 75 k-points): from 14 s (bands at 94 k-points) to 23 s (bands at 88 k-points) on 16 vCPUs (AMD EPYC), summing to 51 s.", "BoltzTraP2, band interpolation and Boltzmann transport (11 atoms, 20 bands, 175 irreducible k-points): 10 s on 4 vCPUs (AMD EPYC).", "BoltzTraP2, band interpolation and search for valleys (11 atoms, 20 bands, 175 irreducible k-points): 4 s on 4 vCPUs (AMD EPYC).", "Together these used 15 vCPU-minutes."]}}